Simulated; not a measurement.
{"formula": "C24H24N6O8S2Zn", "space_group": "P-1", "property": "refractive index and optical absorption", "method": {"name": "r²SCAN+rVV10 by independent particles, moved to HSE06's gap, without excitons, local fields, phonons or spin–orbit coupling", "program": "dft", "known_error": "In our tests on 54 crystals with direct gaps over 1.2 eV, it missed the refractive index measured below the gap by 3% on average, while Abbe numbers were about a quarter too high, and absorption near the edge was often only half the measured."}, "notes": ["Local fields would lower the index and the absorption most for light polarised perpendicular to its chains.", "The onsets share the error of HSE06's gap. In our tests on 150 semiconductors to which it gave 1 to 4 eV, HSE06 missed the measured gap by 0.3 eV on average, and was up to about 1 eV too narrow in ionic ones.", "Coordinates of k are in the reciprocal axes of the conventional cell.", "The remaining notes are on the crystal's structure and ground state.", "The gap in r²SCAN+rVV10 is typically 20 to 30% too narrow, by our tests."], "values": {"refractive_index_at_long_wavelengths": 1.92, "electronic_permittivity": 3.79, "refractive_index_at_589_nm": 2.06, "refractive_index_at_589_nm_by_polarisation": {"perpendicular to the ac plane": 1.64, "at 22° from a": 1.9, "at 32° from c": 2.65}, "birefringence_at_long_wavelengths": 0.703, "birefringence_at_589_nm": 1.01, "abbe_number": 6.2, "onset_of_direct_absorption_at_1_per_μm_eV": 2.84, "onset_above_band_gap_eV": 0.11, "onset_of_direct_absorption_at_10_per_μm_eV": 2.93, "direct_absorption_at_589_nm_per_μm": 0, "efficiency_of_an_ideal_solar_cell_0.5_μm_thick_by_direct_absorption_percent": 6.1}, "structure": {"cell": {"a": 5.848, "b": 6.85, "c": 15.233, "alpha": 100.96, "beta": 99.56, "gamma": 96.75}, "sites": [["N", "2i", 0.1753, 0.7606, 0.5305], ["N", "2i", 0.2508, 0.2492, 0.0838], ["N", "2i", 0.3888, 0.7428, 0.5508], ["H", "2i", 0.0491, 0.3584, 0.2267], ["H", "2i", 0.1757, 0.3753, 0.0797], ["H", "2i", 0.211, 0.6803, 0.9672], ["H", "2i", 0.1818, 0.8662, 0.6947], ["H", "2i", 0.2574, 0.3261, 0.5505], ["H", "2i", 0.2137, 0.3539, 0.3876], ["H", "2i", 0.2796, 0.8498, 0.2465], ["H", "2i", 0.3626, 0.8042, 0.0574], ["H", "2i", 0.3843, 0.2509, 0.0485], ["H", "2i", 0.3497, 0.8696, 0.8554], ["H", "2i", 0.4136, 0.3523, 0.7159], ["H", "2i", 0.4354, 0.8645, 0.4104], ["Zn", "1a", 0, 0, 0], ["C", "2i", 0.0753, 0.2554, 0.7435], ["C", "2i", 0.0991, 0.7626, 0.4382], ["C", "2i", 0.1416, 0.2909, 0.5959], ["C", "2i", 0.1638, 0.8081, 0.2909], ["C", "2i", 0.2175, 0.3103, 0.2443], ["C", "2i", 0.2288, 0.3038, 0.6876], ["C", "2i", 0.2509, 0.8161, 0.3817], ["C", "2i", 0.3099, 0.3091, 0.3339], ["C", "2i", 0.3424, 0.249, 0.1762], ["C", "2i", 0.349, 0.8163, 0.7123], ["C", "2i", 0.4428, 0.8178, 0.8018], ["C", "2i", 0.4707, 0.7499, 0.6434], ["O", "2i", 0.0781, 0.4478, 0.908], ["O", "2i", 0.0871, 0.0893, 0.8825], ["O", "2i", 0.2725, 0.82, -0.0002], ["O", "2i", 0.4349, 0.32, 0.8767], ["S", "2i", 0.1793, 0.2807, 0.861]], "relaxed_in": "r²SCAN+rVV10", "starting_structure": "a measured one from the Crystallography Open Database"}, "ground_state": {"method": "r²SCAN+rVV10", "program": "dft", "energy_above_hull_meV_per_atom": 241, "magnetic_order": "none"}, "notes_on_the_results": {"notes": ["Every transition is moved up by 0.85 eV, which makes the least direct gap 2.83 eV, as in HSE06. The band gap in HSE06 is 2.73 eV, and without phonons nothing is absorbed between the two.", "The transition across r²SCAN+rVV10's least direct gap, at the zone-boundary point k = (0, 0.5, 0), is forbidden or nearly so: its Kane energy 2|p|²/m is under 0.01 eV. The first transition at that point whose mean Kane energy is 1 eV or more lies 0.09 eV higher.", "Some polarisation reaches 1 per μm at 2.83 eV, and each has done so by 3.47 eV. But they don't all reach it at once until 4.04 eV.", "Up to 10 eV, the mean ε₂, smoothed, has 5 peaks, of which the lowest in energy and the most prominent are 6.4 at 3.4 eV, 1.3 at 4.3 eV, 0.99 at 5.1 eV and 4.5 at 6.3 eV.", "The mean indices, the absorption, its onsets and the efficiency are from n and k averaged over the three principal polarisations, whose permittivities are the eigenvalues of the complex tensor. The electronic permittivity is the mean of those eigenvalues in the static limit, and so needn't be the mean index squared.", "Sunlight (AM1.5G) offers 3.7 mA/cm² above the band gap of 2.73 eV, of which a film 500 nm thick on a mirror, with no reflection at its front, absorbs 2.8 by direct transitions. With only the radiative loss of a perfect absorber with that gap, a film's efficiency would be 6.1%.", "At photon energies where a polarisation has a negative ε₁ and an ε₂ under 0.05, it reflects light and hardly absorbs it, so its k counts as zero in the absorption, the onsets and the efficiency."]}, "run_times": {"this_property": ["HSE06 single point with band energies (65 atoms, 24 k-points, bands at 4 k-points): 42 s on 32 vCPUs (AMD EPYC).", "r²SCAN+rVV10 single point with independent-particle optics, 2 runs (65 atoms, 32 k-points): 40 s (1 k-point for the optics, 83 empty bands) and 23 min (148 empty bands) on 16 vCPUs (AMD EPYC).", "Together these used 6.6 vCPU-hours."]}}